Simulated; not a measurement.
{"formula": "TiFe2Ni9", "space_group": "P4/mmm", "property": "orbital make-up of the electronic states", "method": {"name": "r²SCAN, with Löwdin's projections of the states", "program": "our DFT code", "known_error": "In our tests on 61 crystals, our DFT code and VASP agreed within 0.05 eV on a centre and 1 point on a share nine times in ten, but another choice of orbitals often changes a share by 10 to 60% of itself, and typically moves a centre by 0.1 eV, or by 0.3 for an early metal's d and 0.7 for a metal's p."}, "notes": ["Our DFT code projects the states on free atoms' orbitals, made orthogonal by Löwdin's method, and our own script averages over energy, so counts and shares are approximate.", "A shell's centre is the mean energy of the middle 80% of its filled states, over all its element's atoms, and its marks are the means around their 10% and 90% points. Its count includes its share of the bonds, so a formally empty shell has one too.", "Energies are from the Fermi level, and states are counted down to −12 eV, or −17 for Ti 3d. A shell may have gaps between its marks, so its centre is a mean and needn't be a level. Weight in a distant band can pull a mark far out, and the centre too.", "Densities of states are of both spins, and are converged to about 5%, except beside narrow peaks and in dips. Those at the Fermi level are averaged over about 0.1 eV, so beside a steep edge they take in its tail.", "The rest of the states lies in shells that aren't named, such as most elements' outer s, or in no orbital, as between the atoms. Most metals' empty p shells aren't projected on, so their neighbours' counts and shares take in part of that weight.", "The remaining notes are on the crystal's structure and ground state.", "r²SCAN puts the magnetic metals Cr, Fe and Co too low in energy beside many of their compounds, so one that has been made can seem unstable, most of all where that element is among its competing phases.", "r²SCAN can give a metal moments that are too large, or that the real one lacks, and can choose the wrong order."], "caution": "The crystal's structure or ground state is in some doubt; see the notes after the results.", "values": {"filled_shells": {"Ti 3d": {"electrons_per_atom": 3.0, "centre_eV": -2.91, "lower_mark_eV": -4.9, "upper_mark_eV": -0.9}, "Fe 3d": {"electrons_per_atom": 6.5, "centre_eV": -3.88, "lower_mark_eV": -5.6, "upper_mark_eV": -1.5}, "Ni 3d": {"electrons_per_atom": 8.8, "centre_eV": -2.39, "lower_mark_eV": -4.2, "upper_mark_eV": -1.0}}, "states_at_the_fermi_level_per_eV_per_atom": 0.61, "mean_states_per_eV_per_atom_in_ranges_from_the_fermi_level": {"−1.5 to 0 eV": 1.26, "−0.3 to 0 eV": 0.52, "0 to 0.3 eV": 0.51, "0 to 1.5 eV": 0.97}, "shares_at_the_fermi_level_percent": {"Ni 3d": 80, "Fe 3d": 6, "Ti 3d": 5, "the rest": 10}, "states_at_the_fermi_level_per_eV_per_atom_of_its_element": {"Ti 3d": 0.35, "Fe 3d": 0.21, "Ni 3d": 0.65}}, "structure": {"cell": {"a": 3.535, "c": 10.611}, "sites": [["Ti", "1a", 0, 0, 0], ["Fe", "2g", 0, 0, 0.3365], ["Ni", "1c", 0.5, 0.5, 0], ["Ni", "2e", 0, 0.5, 0.5], ["Ni", "2h", 0.5, 0.5, 0.3348], ["Ni", "4i", 0, 0.5, 0.1711]], "relaxed_in": "r²SCAN", "starting_structure": "a calculated one from the Alexandria database"}, "ground_state": {"method": "r²SCAN", "program": "our DFT code", "energy_above_hull_meV_per_atom": 22, "magnetic_order": "ferromagnetic", "kind_of_order_is_decided_in_this_method": false}, "notes_on_the_results": {"notes": ["Within 1.5 eV of the Fermi level the density of states, per eV and atom and averaged over about 0.1 eV, is highest (2.74) at the lower end of that range. Within 1.5 eV of the Fermi level it is lowest (0.39) at +0.30 eV.", "The remaining notes are on the crystal's structure and ground state.", "The magnetic order is undecided, since the lowest states are too close to rank with confidence."]}, "run_times": {"this_property": ["Our DFT code, r²SCAN single point with density of states (12 atoms, 400 k-points, 2,527-point k-mesh for the density of states, spin-polarised): 70 s on 16 vCPUs (AMD EPYC)."]}}